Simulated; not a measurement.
{"formula": "CrMoO3", "space_group": "R-3", "property": "band gap", "method": {"name": "HSE06, without phonons or spin–orbit coupling", "program": "our DFT code", "known_error": "In our tests on 44 magnetic insulators of 3d metals, HSE06 missed the measured gap, mostly an edge of absorption, by 0.7 eV on average, and was usually too wide."}, "notes": ["HSE06's band edges were sought on its k-mesh, at points where the ground state's bands lie at or near their edges, and where its own levels pointed to a narrower gap. So a place that symmetry doesn't fix is usually taken from those bands, and is only rough.", "Excitations within a partly filled d shell can absorb light far below this gap.", "An atomic sphere holds only a third to three quarters of a 4d or 5d ion's spin.", "Coordinates of k are in the reciprocal axes of the conventional cell.", "The remaining notes are on the crystal's structure and ground state.", "In r²SCAN+U, our DFT code puts Mo₂O₃, of which our lists have no measured sample, 0.2 eV per Mo below a mixture of Mo and MoO₂, with the metal at its fitted energy. VASP, whose U acts on other orbitals, puts it 0.1 eV above. So the energy of a reaction in which trivalent Mo changes its valence is unsure by a few tenths of an eV per Mo, which can bear on the energy above the hull.", "The gap in r²SCAN+U may be too narrow, but a U on Mo or W can also open a gap in a crystal that is really a metal.", "r²SCAN+U can choose the wrong magnetic order, or give one to a crystal that really has none."], "caution": "Some of these results are doubtful; see the notes after them.", "values": {"band_gap_eV": 2.8, "gap_type": "indirect", "valence_top_at": "zone-boundary point k = (0, 0, 1.5)", "conduction_bottom_at": "near k = (0, 0, 0.92)", "least_direct_gap_eV": 2.87, "least_direct_gap_at": "zone-boundary point k = (0, 0, 1.5)", "sizes_of_the_largest_moments_within_atomic_spheres_μB": {"Cr": 2.45, "Mo": 1.52}}, "structure": {"cell": {"a": 5.094, "c": 14.424}, "sites": [["Cr", "6c", 0, 0, 0.1552], ["Mo", "6c", 0, 0, 0.3468], ["O", "18f", 0.0118, 0.3138, 0.7553]], "relaxed_in": "r²SCAN+U (U = 1 eV on Cr and 2.7 eV on Mo)", "starting_structure": "a calculated one from the Open Quantum Materials Database"}, "ground_state": {"method": "r²SCAN+U", "program": "our DFT code", "energy_above_hull_meV_per_atom": 2, "band_gap_eV": 2.93, "magnetic_order": "antiferromagnetic"}, "notes_on_the_results": {"notes": ["At their nearest, the two edges' k-points lie 0.25 Å⁻¹ apart.", "HSE06 can hold up moments and open a false gap in a compound of a 4d or 5d metal that is really a metal, as many ruthenates and molybdates are.", "The remaining notes are on the crystal's structure and ground state.", "A U works against bonds between atoms of Mo or W, and favours moments in their place: in our tests with r²SCAN, it removed the pairs of MoO₂'s measured structure, and took the real La₂Mo₂O₇ from 9 to 67 meV per atom above the hull. Here such atoms have moments and lie near enough to bond, so those moments, the structure and any gap may be false, and the crystal may seem more stable than it is."]}, "run_times": {"this_property": ["Our DFT code, HSE06 single point with band energies (10 atoms, 4×4×4 k-mesh, bands at 4 k-points, spin-polarised): 34 s on 16 vCPUs (AMD EPYC).", "Our DFT code, PBEsol+U single point (10 atoms, 25 k-points, spin-polarised): 5 s on 4 vCPUs (AMD EPYC).", "Our DFT code, HSE06 single point (10 atoms, 4×4×4 k-mesh, spin-polarised): 39 s on 16 vCPUs (AMD EPYC).", "Together these used 20 vCPU-minutes."]}}